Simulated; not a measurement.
{"formula": "Mg2ScCr3S8", "space_group": "R-3m", "property": "relaxed structure and formation energy", "method": {"name": "r²SCAN", "program": "dft", "known_error": "On compounds other than oxides and halides in our tests, it missed measured formation enthalpies by 0.06 eV per atom and volumes by 1.6% on average. Its competing phases and elements may have used any of our builds. Put on one zero, their energies agreed within 0.13 meV per atom in nine of ten, but about one magnetic run in fifty ended in another state."}, "notes": ["A learned potential took the relaxation's first steps, and DFT finished it. No distortion of lower symmetry was looked for, except any that an order of spins or orbitals brings, so the crystal may be unstable against one.", "The hull is built from a list of measured and predicted phases of these elements, in the same method. Most of those were relaxed by a learned potential and then loosely by DFT, which in a few left the potential's cell as it was.", "In our tests the cohesive energies of 22 transition metals missed by 0.4 eV per atom on average, and a compound carries its elements' errors in proportion.", "A label such as S1 counts that element's sites, in the structure's order.", "Our list of phases has no other structure of this formula, so none was compared.", "The relaxed crystal is itself among the listed phases, one from the Materials Project.", "Its gap is called direct or indirect in the zone of the magnetic cell, which is twice as large as the crystal's primitive cell and folds its bands.", "r²SCAN can choose the wrong magnetic order, or give one to a crystal that really has none."], "caution": "Some of these results are doubtful; see the notes after them.", "values": {"formation_energy_eV_per_atom": -1.431, "energy_above_hull_meV_per_atom": 21, "cohesive_energy_eV_per_atom": 4.4, "band_gap_eV": 1.87, "gap_is_direct": false, "least_direct_gap_eV": 1.96, "density_g_per_cm3": 3.07, "volume_Å3_per_atom": 19.52, "magnetic_order": "antiferromagnetic", "kind_of_order_is_decided_in_this_method": true, "net_moment_μB_per_formula_unit": 0.0, "dimensions_of_bonding": 3, "is_polar": false, "nearest_neighbours_Å": {"Mg–S": 2.42, "Cr–S": 2.43, "Sc–S": 2.55}, "neighbours": {"Mg": "4 S (3 at 2.42 and 1 at 2.47 Å) [MgS₄ tetrahedron]", "Sc": "6 S at 2.55 Å [ScS₆ octahedron, angles 83 to 97°]", "Cr": "6 S (4 at 2.43 and 2 at 2.45 Å) [CrS₆ octahedron, angles 83 to 97°]", "S1": "3 Cr at 2.45 Å and 1 Mg at 2.47 Å", "S2": "1 Mg at 2.42 Å, 2 Cr at 2.43 Å and 1 Sc at 2.55 Å"}, "shortest_distances_of_other_pairs_Å": {"Cr–Cr": 3.64, "Sc–Cr": 3.64}, "lowest_mixture_of_other_formulas": [{"formula": "MgCr2S4", "space_group": "Fd-3m", "share_of_atoms": 0.75, "formation_energy_eV_per_atom": -1.248, "structure_is_from": "the Materials Project"}, {"formula": "MgSc2S4", "space_group": "Fd-3m", "share_of_atoms": 0.25, "formation_energy_eV_per_atom": -2.062, "structure_is_from": "the Materials Project"}], "energy_above_that_mixture_meV_per_atom": 21}, "structure": {"cell": {"a": 7.28, "c": 17.864}, "sites": [["Mg", "6c", 0, 0, 0.3756], ["Sc", "3a", 0, 0, 0], ["Cr", "9d", 0.5, 0, 0.5], ["S", "6c", 0, 0, 0.2374], ["S", "18h", 0.1549, 0.8451, 0.0919]], "relaxed_in": "r²SCAN", "before_relaxation": {"source": "a calculated one from the Materials Project", "space_group": "R-3m", "cell": {"a": 7.321, "c": 17.86}, "sites": [["Mg", "6c", 0, 0, 0.3756], ["Sc", "3a", 0, 0, 0], ["Cr", "9d", 0.5, 0, 0.5], ["S", "6c", 0, 0, 0.2362], ["S", "18h", 0.1545, 0.8455, 0.0921]]}}, "notes_on_the_results": {"notes": ["Through its 4 S, Mg shares corners with 3 Sc and 9 Cr. Through its 6 S, Sc shares edges with 6 Cr, and corners with 6 Mg. Through its 6 S, Cr shares edges with 2 Sc and 4 Cr, and corners with 6 Mg.", "The formation energy is relative to hcp Mg, hcp Sc (ferromagnetic in r²SCAN, unlike the real metal; the moments lower that metal by about 40 meV per Sc atom), antiferromagnetic bcc Cr and orthorhombic S₈.", "Without a U, the gap in r²SCAN of a compound with moments on an open d shell can be several times too narrow."]}, "run_times": {"relaxation_and_ground_state": ["The learned potential PET-OMat, first guess at the structure, which DFT may not use (14 atoms): 7 s on 4 vCPUs (AMD EPYC).", "r²SCAN single point, 7 runs: from 7 s (14 atoms, 50 k-points, light settings) to 20 s (14 atoms, 5×5×5 k-mesh, spin-polarised) on 4 vCPUs (AMD EPYC), summing to 94 s.", "r²SCAN single point, 6 runs (spin-polarised): from 9 s (28 atoms, 25 k-points, light settings) to 17 s (28 atoms, 32 k-points, light settings) on 16 vCPUs (AMD EPYC), summing to 85 s.", "r²SCAN relaxation (14 atoms, 50 k-points, spin-polarised, 5 steps): 10 s on 16 vCPUs (AMD EPYC).", "r²SCAN single point with band energies, 3 runs (28 atoms, 98 k-points, spin-polarised): from 21 s (bands at 15 k-points) to 53 s (bands at 59 k-points) on 16 vCPUs (AMD EPYC), summing to 99 s.", "Together these used 58 vCPU-minutes."]}}